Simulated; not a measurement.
{"formula": "C16H15N3O2S", "space_group": "P-1", "property": "orbital make-up of the electronic states", "method": {"name": "r²SCAN+rVV10, with Löwdin's projections of the states", "program": "our DFT code", "known_error": "In our tests on 61 crystals, our DFT code and VASP agreed within 0.05 eV on a centre and 1 point on a share nine times in ten, but another choice of orbitals often changes a share by 10 to 60% of itself, and typically moves a centre by 0.1 eV, or by 0.3 for an early metal's d and 0.7 for a metal's p."}, "notes": ["Our DFT code projects the states on free atoms' orbitals, made orthogonal by Löwdin's method, and our own script averages over energy, so counts and shares are approximate.", "A shell's centre is the mean energy of the middle 80% of its filled states, over all its element's atoms, and its marks are the means around their 10% and 90% points. Its count includes its share of the bonds, so a formally empty shell has one too.", "Energies are from the valence-band top, and states are counted down to −12 eV. A shell may have gaps between its marks, so its centre is a mean and needn't be a level. Weight in a distant band can pull a mark far out, and the centre too.", "The shares of the highest filled and the lowest empty state are means over any states that are degenerate with them. Those within 0.3 eV can differ, since a flatter band nearby can outweigh that state.", "The rest of the states lies in shells that aren't named, such as most elements' outer s, or in no orbital, as between the atoms.", "The remaining notes are on the crystal's structure and ground state.", "In a crystal of molecules, the gap in r²SCAN+rVV10 was typically 35 to 45% narrower than by G₀W₀ in our tests."], "caution": "Some of these results are doubtful; see the notes after them.", "values": {"filled_shells": {"C 2p": {"electrons_per_atom": 2.8, "centre_eV": -4.95, "lower_mark_eV": -9.5, "upper_mark_eV": -1.2}, "H 1s": {"electrons_per_atom": 0.7, "centre_eV": -5.71, "lower_mark_eV": -9.7, "upper_mark_eV": -3.0}, "O 2p": {"electrons_per_atom": 4.8, "centre_eV": -3.76, "lower_mark_eV": -7.2, "upper_mark_eV": -2.2}, "N 2p": {"electrons_per_atom": 3.5, "centre_eV": -4.35, "lower_mark_eV": -9.3, "upper_mark_eV": -0.3}, "S 3p": {"electrons_per_atom": 1.6, "centre_eV": -7.64, "lower_mark_eV": -11.0, "upper_mark_eV": -4.6}}, "shares_within_0.3_eV_of_the_valence_band_top_percent": {"N 2p": 49, "C 2p": 38, "H 1s": 3, "O 2p": 1, "the rest": 9}, "shares_within_0.3_eV_of_the_conduction_band_bottom_percent": {"C 2p": 80, "N 2p": 15, "H 1s": 2, "O 2p": 1, "the rest": 3}, "shares_of_the_highest_filled_state_percent": {"C 2p": 67, "N 2p": 30, "H 1s": 1, "the rest": 1}, "shares_of_the_lowest_empty_state_percent": {"C 2p": 78, "N 2p": 17, "H 1s": 2, "the rest": 3}}, "structure": {"cell": {"a": 8.148, "b": 8.056, "c": 10.557, "alpha": 91.15, "beta": 91.48, "gamma": 86.05}, "sites": [["C", "2i", -0.0675, 0.1446, 0.1275], ["C", "2i", 0.1405, 0.7616, 0.9706], ["C", "2i", -0.0377, 0.3088, 0.9446], ["C", "2i", 0.1036, 0.1189, 0.1414], ["C", "2i", 0.3243, 0.7415, -0.0145], ["C", "2i", 0.1662, 0.0154, 0.2445], ["C", "2i", 0.133, 0.2869, 0.9588], ["C", "2i", 0.2624, 0.416, 0.3516], ["C", "2i", 0.2981, 0.3159, 0.4555], ["C", "2i", 0.2047, 0.1922, 0.056], ["C", "2i", 0.3615, 0.0924, 0.6764], ["C", "2i", 0.4125, 0.6847, 0.5821], ["C", "2i", 0.3906, 0.4641, 0.2798], ["C", "2i", 0.4474, 0.5854, 0.6863], ["C", "2i", 0.4606, 0.2611, 0.4908], ["C", "2i", 0.4984, 0.1536, 0.5998], ["H", "2i", 0.1435, 0.9122, 0.805], ["H", "2i", -0.0898, 0.3823, 0.8666], ["H", "2i", 0.0759, 0.9631, 0.3039], ["H", "2i", 0.1354, 0.4548, 0.3282], ["H", "2i", 0.2078, -0.0094, 0.5378], ["H", "2i", 0.3657, 0.8026, 0.0732], ["H", "2i", 0.3682, 0.6102, 0.9891], ["H", "2i", 0.3833, 0.7967, 0.9065], ["H", "2i", 0.3409, 0.1727, 0.7601], ["H", "2i", 0.2858, 0.7182, 0.5545], ["H", "2i", 0.3459, 0.5445, 0.7392], ["H", "2i", 0.2084, 0.3459, 0.892], ["H", "2i", 0.4001, 0.969, 0.711], ["H", "2i", 0.3641, 0.542, 0.1984], ["H", "2i", 0.3371, 0.1732, 0.0673], ["O", "2i", 0.0044, 0.7728, 0.5353], ["O", "2i", 0.1126, 0.377, 0.6507], ["N", "2i", 0.2049, 0.0827, 0.6064], ["N", "2i", 0.3216, 0.9842, 0.268], ["N", "2i", 0.3479, 0.8855, 0.373], ["S", "2i", 0.1337, 0.2596, 0.5467]], "relaxed_in": "r²SCAN+rVV10", "starting_structure": "a measured one from the Crystallography Open Database"}, "ground_state": {"method": "r²SCAN+rVV10", "program": "our DFT code", "energy_above_hull_meV_per_atom": 256, "magnetic_order": "none"}, "notes_on_the_results": {"notes": ["What a shell has below the lowest energy that is counted, as in the 2s bands of N, O and F, is left out, so its count can be short. That limit may run through a band here, so the marks and centres of S 3p may depend on it.", "The remaining notes are on the crystal's structure and ground state.", "The crystal's relaxation moved far from the starting structure.", "Its volume ends 9% smaller than in the measured structure from which it began. The calculation leaves out thermal and zero-point expansion."]}, "run_times": {"this_property": ["Our DFT code, r²SCAN+rVV10 single point with density of states (74 atoms, 3×3×3 k-mesh, 294-point k-mesh for the density of states): 5.0 min on 16 vCPUs (Intel Xeon)."]}}